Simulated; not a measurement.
{"formula": "CaIr2Zn2B", "space_group": "P4/mmm", "property": "Mössbauer parameters", "of": {"nucleus": "193Ir"}, "method": {"name": "r²SCAN", "program": "dft", "known_error": "These runs use's own PAW data, which differ from the ground state's."}, "notes": ["Spin–orbit coupling is left out, which can move the gradients at and beside Ir. In our tests it moved some heavy elements' by next to nothing, and Bi's in Bi₂Se₃ by over half."], "structure": {"cell": {"a": 4.121, "c": 5.612}, "sites": [["Ca", "1a", 0, 0, 0], ["Ir", "2e", 0, 0.5, 0.5], ["Zn", "2h", 0.5, 0.5, 0.2173], ["B", "1b", 0, 0, 0.5]], "relaxed_in": "r²SCAN", "starting_structure": "a calculated one from the Alexandria database"}, "values": {"sites": {"Ir": {"isomer_shift_mm_per_s": -0.12, "quadrupole_splitting_mm_per_s": -4.01, "Vzz_1e21_V_per_m2": -24.3, "asymmetry": 0.66, "Vzz_axis": "at right angles to c (towards a neighbouring B)"}}}, "ground_state": {"method": "r²SCAN", "program": "dft", "energy_above_hull_meV_per_atom": 38, "magnetic_order": "none"}, "notes_on_the_results": {"notes": ["The parameters are for atoms at rest. Velocities are for the γ ray of 73 keV. The splitting has the sign of eQVzz, for the ground level's tabulated quadrupole moment Q of +751 mb (Stone, IAEA, INDC(NDS)-0833, 2021).", "By Löwdin's projections in the DFT code, Ir's d orbitals hold 8.15 electrons, and dxy + dx²−y² − (dxz + dyz)/2 − dz² is +0.47, with z along the axis of Vzz. These counts move charge from anions to cations, so they compare only between sites with like neighbours, and to about 0.03 electron. A positive imbalance makes Vzz more positive, but uneven p orbitals, which aren't counted, often outweigh it.", "The isomer shift is against Ir metal, from the density at the nucleus by a straight line that is fitted to the measured shifts of 7 sites. So few sites make the known error itself unsure, and five of them are complex ions, which we calculated in salts of our own choice."]}, "run_times": {"this_property": ["r²SCAN single point with electric field gradients (6 atoms, 3,920 k-points): 44 s on 4 vCPUs (Intel Xeon).", "r²SCAN single point with electric field gradients on a coarser k-mesh as a check (6 atoms, 1,936 k-points): 17 s on 4 vCPUs (Intel Xeon).", "r²SCAN single point (6 atoms, 864 k-points): 31 s on 4 vCPUs (Intel Xeon).", "Together these used 6.1 vCPU-minutes."]}}